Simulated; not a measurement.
{"formula": "CoF3", "space_group": "I4/mcm", "property": "band gap", "method": {"name": "HSE06, without phonons or spin–orbit coupling", "program": "dft", "known_error": "In our tests on 44 magnetic insulators of 3d metals, HSE06 missed the measured gap, mostly an edge of absorption, by 0.7 eV on average, and was usually too wide."}, "notes": ["Whether the gap is direct is judged in the zone of the magnetic cell, which is twice as large as the crystal's primitive cell and folds its bands.", "Excitations within a partly filled d shell can absorb light far below this gap.", "The remaining notes are on the crystal's structure and ground state.", "r²SCAN+U can choose the wrong magnetic order, or give one to a crystal that really has none."], "values": {"band_gap_eV": 4.16, "gap_type": "direct", "least_direct_gap_eV": 4.16, "sizes_of_the_largest_moments_within_atomic_spheres_μB": {"Co": 3.17}}, "measured": ["Measured on CoF3 (rhombohedral VF3 type, R-3c): ordered moment 4.4 μB (for Co, neutron diffraction)."], "structure": {"cell": {"a": 5.371, "c": 15.316}, "sites": [["Co", "8g", 0, 0.5, 0.125], ["F", "4b", 0, 0.5, 0.25], ["F", "4d", 0, 0.5, 0], ["F", "16l", 0.2424, 0.7424, 0.125]], "relaxed_in": "r²SCAN+U (U = 2.3 eV on Co)", "starting_structure": "a calculated one from the Materials Project"}, "ground_state": {"method": "r²SCAN+U", "program": "dft", "energy_above_hull_meV_per_atom": 18, "band_gap_eV": 2.53, "magnetic_order": "antiferromagnetic"}, "notes_on_the_results": {"notes": ["The remaining notes are on the crystal's structure and ground state.", "The crystal lies 18 meV per atom above another structure of this formula, in space group C2/c."]}, "run_times": {"this_property": ["HSE06 single point with band energies (32 atoms, 16 k-points, bands at 3 k-points, spin-polarised): 79 s on 16 vCPUs (AMD EPYC)."]}}